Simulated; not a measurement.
{"formula": "Ba5(BO3)3Br", "space_group": "C222_1", "property": "second-order optical susceptibility", "method": {"name": "r²SCAN perturbation theory to third order, for the electrons at low frequency with the ions held", "program": "The DFT code, with our own scripts for the figures over directions", "known_error": "In our tests on 17 crystals with gaps over 1.5 eV in r²SCAN, a main entry was typically 15% from the one measured with infrared light and at worst 3 times it, in NaNO₂, and small entries were far rougher."}, "notes": ["The response has local fields but no excitons, and keeps r²SCAN's own gap, which is about 4.4 eV on its k-mesh, though a mesh can miss the band edges.", "d is half of χ⁽²⁾, in Voigt's notation with x, y and z along a, b and c. Symmetry, and Kleinman's at low frequency, gives the entries that aren't listed, and all change sign in the inverted crystal.", "A powder's d is Kurtz and Perry's root mean square over orientations, which ignores phase matching. The largest d is a size, without its sign.", "Miller's ratio is the powder's d over the cube of the mean linear susceptibility.", "The remaining notes are on the crystal's structure and ground state.", "The gap in r²SCAN is typically 20 to 30% too narrow, by our tests."], "structure": {"cell": {"a": 10.537, "b": 14.842, "c": 8.071}, "sites": [["Ba", "4a", 0.2417, 0, 0], ["Ba", "4b", 0, 0.3599, 0.25], ["Ba", "4b", 0, 0.6385, 0.25], ["Ba", "8c", 0.1394, 0.1314, 0.4334], ["B", "4a", 0.6236, 0, 0], ["B", "8c", 0.192, 0.2091, 0.0299], ["O", "4a", 0.4913, 0, 0], ["O", "8c", 0.1201, 0.1489, 0.1198], ["O", "8c", 0.1402, 0.2914, 0.9861], ["O", "8c", 0.1829, 0.3124, 0.4878], ["O", "8c", 0.186, 0.4995, 0.8494], ["Br", "4b", 0, 0.9433, 0.25]], "relaxed_in": "r²SCAN", "starting_structure": "a calculated one from the Materials Project"}, "values": {"powder_d_pm_per_V": 0.62, "largest_d_with_pump_and_harmonic_polarised_alike_pm_per_V": 0.84, "light_polarised_for_that_d": "at θ = 55° from z and φ = 45° from x", "d_pm_per_V": {"d14": 0.73}, "refractive_indices_for_light_polarised": {"along a": 1.787, "along b": 1.773, "along c": 1.769}, "miller_ratio_pm_per_V": 0.062}, "ground_state": {"method": "r²SCAN", "program": "dft", "energy_above_hull_meV_per_atom": 0, "magnetic_order": "none"}, "run_times": {"this_property": ["r²SCAN DFPT Raman tensors and χ⁽²⁾ with their ground state (36 atoms, 2×2×2 k-mesh, 3×3×3 k-mesh for the density and further k-points of its own for the field's response): 2.4 min on 16 vCPUs (AMD EPYC)."]}}